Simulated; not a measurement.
{"formula": "CsNaLiBr3", "space_group": "Cmcm", "property": "refractive index and optical absorption", "method": {"name": "r²SCAN+rVV10 by independent particles, moved to HSE06's gap, without excitons, local fields, phonons or spin–orbit coupling", "program": "dft", "known_error": "In our tests on 54 crystals with direct gaps over 1.2 eV, it missed the refractive index measured below the gap by 3% on average, while Abbe numbers were about a quarter too high, and absorption near the edge was often only half the measured."}, "notes": ["The onsets rest on HSE06's gap, which is too narrow in such halides, and leave out excitons, which lower a real edge and so take back part of that error. In our tests on five, that gap lay from 1.5 eV under the measured edge of absorption to 0.3 above it.", "The remaining notes are on the crystal's structure and ground state.", "The gap of a halide in r²SCAN+rVV10 is typically 25 to 35% too narrow, by our tests."], "caution": "Some of these results are doubtful; see the notes after them.", "structure": {"cell": {"a": 4.378, "b": 15.259, "c": 10.993}, "sites": [["Cs", "4c", 0, 0.2603, 0.25], ["Na", "4a", 0, 0, 0], ["Li", "4c", 0, 0.5374, 0.25], ["Br", "4c", 0, 0.9493, 0.25], ["Br", "8f", 0, 0.3738, 0.56]], "relaxed_in": "r²SCAN+rVV10", "starting_structure": "a guess, made by putting other elements into another crystal's structure, and relaxing or resizing it with learned potentials"}, "values": {"refractive_index_at_long_wavelengths": 1.69, "electronic_permittivity": 2.85, "refractive_index_at_589_nm": 1.71, "birefringence_at_long_wavelengths": 0.002, "birefringence_at_589_nm": 0.003, "abbe_number": 39, "onset_of_direct_absorption_at_1_per_μm_eV": 5.79, "onset_above_band_gap_eV": 0.03, "onset_of_direct_absorption_at_10_per_μm_eV": 6.63, "direct_absorption_at_589_nm_per_μm": 0, "efficiency_of_an_ideal_solar_cell_0.5_μm_thick_by_direct_absorption_percent": 0.0}, "ground_state": {"method": "r²SCAN+rVV10", "program": "dft", "energy_above_hull_meV_per_atom": 4, "magnetic_order": "none"}, "notes_on_the_results": {"notes": ["Every transition is moved up by 0.56 eV, which makes the least direct gap 5.77 eV, as in HSE06. That is also its band gap.", "The transition across r²SCAN+rVV10's least direct gap, at Γ, is allowed: its Kane energy 2|p|²/m is 8.39 eV, as a mean over polarisations (8.7 along a, 9.2 along b and 7.2 along c). That is summed over the 3 transitions within about 0.03 eV of the lowest.", "The polarisations' onsets lie close together: their spread, from where one reaches 1 per μm to where all do, is 0.02 eV.", "Up to 13 eV, the mean ε₂, smoothed by 0.1 eV, has peaks of 4.7 at 8.1 eV, 3.9 at 9.3 eV and 4.0 at 11.1 eV.", "Spin–orbit coupling, which is left out, narrows the least direct gap by 0.18 eV, and may move the onsets by as much."]}, "run_times": {"this_property": ["HSE06 single point with band energies (12 atoms, 20 k-points, bands at 5 k-points): 12 s on 16 vCPUs (AMD EPYC).", "r²SCAN+rVV10 single point with independent-particle optics (12 atoms, 81 k-points, 107 bands, k·p interpolation between the k-points): 61 s on 4 vCPUs (AMD EPYC).", "r²SCAN+rVV10 single point with independent-particle optics (12 atoms, 81 k-points, 1 k-point for the optics, 36 empty bands): 29 s on 4 vCPUs (AMD EPYC).", "Together these used 9.2 vCPU-minutes."]}}